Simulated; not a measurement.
{"formula": "Cs5AuI4", "space_group": "I4/m", "property": "effective masses", "method": {"name": "r²SCAN+rVV10 without spin–orbit coupling or phonons, as the bare bands' conductivity masses, averaged over each edge's carriers at 300 K", "program": "The DFT code and BoltzTraP2 26.3.1", "known_error": "We have no test on bands as narrow as its holes', whose masses depend strongly on the functional, and whose real carriers often hop as small polarons, while in our tests the electrons' masses of 12 semiconductors were 8% off HSE06's."}, "notes": ["A carrier's mass is the harmonic mean over directions.", "The distance to the next band is the least at one k-point, among the states within 0.1 eV of the edge.", "Spin–orbit coupling on its heavy atoms can change the masses markedly.", "Coordinates of k are in the reciprocal axes of the conventional cell.", "The remaining notes are on the crystal's structure and ground state.", "In our tests on compounds of Rh, Ir, Pd, Pt or Au with oxygen or a halogen, the gap in r²SCAN+rVV10 was typically 30 to 50% narrower than HSE06's, which may itself be too wide.", "With spin–orbit coupling a gap in r²SCAN+rVV10 is usually too narrow, so it needn't be nearer the real one than the gap without."], "structure": {"cell": {"a": 11.968, "c": 7.595}, "sites": [["Cs", "2a", 0, 0, 0], ["Cs", "8h", 0.2117, 0.4029, 0], ["Au", "2b", 0, 0, 0.5], ["I", "8h", 0.0948, 0.6985, 0]], "relaxed_in": "r²SCAN+rVV10", "starting_structure": "a calculated one from the Alexandria database"}, "values": {"electron_mass_mₑ": 1.2, "electron_masses_by_direction_mₑ": {"in the ab plane": 12, "along c": 0.42}, "electron_density_of_states_mass_mₑ": 3.7, "effective_density_of_conduction_states_at_300_K_per_cm3": 1.8e+20, "conduction_bottom_at": "near k = (0, 0, 0.47)", "distance_to_the_next_conduction_band_eV": 0.18, "hole_mass_mₑ": 3.3, "hole_masses_by_direction_mₑ": {"in the ab plane": 29, "along c": 1.2}, "hole_density_of_states_mass_mₑ": 6.1, "effective_density_of_valence_states_at_300_K_per_cm3": 3.8e+20, "valence_top_at": "zone-boundary point k = (0.5, 0.5, 0.5)", "distance_to_the_next_valence_band_eV": 0.51}, "ground_state": {"method": "r²SCAN+rVV10", "program": "dft", "energy_above_hull_meV_per_atom": 61, "magnetic_order": "none"}, "run_times": {"this_property": ["r²SCAN+rVV10 single point with band energies (10 atoms, 3×3×3 k-mesh, bands at 18 k-points): 18 s on 4 vCPUs (Intel Xeon).", "r²SCAN+rVV10 single point with band energies, 4 runs (10 atoms, 3×3×3 k-mesh): from 8 s (bands at 122 k-points) to 44 s (bands at 259 k-points) on 16 vCPUs, summing to 87 s.", "BoltzTraP2, band interpolation and Boltzmann transport (10 atoms, 4 bands, 371 irreducible k-points): 3 s on 4 vCPUs (AMD EPYC).", "Together these used 25 vCPU-minutes."]}}